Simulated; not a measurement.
{"formula": "AgBiMnCl6", "space_group": "P-31c", "property": "magnetocrystalline anisotropy and orbital moments", "method": {"name": "r²SCAN with spin–orbit coupling, in the projected form, by second variation", "program": "dft", "known_error": "On insulators with first-row d³ or high-spin d⁵ ions in our tests, it missed the measured anisotropy by up to 0.35 meV per magnetic atom. On eight of those in the DFT code, second variation missed by up to 0.13 meV, which was half of that crystal's measured value, and gave the wrong sign for one with a tiny anisotropy. r²SCAN has no unique form for spins that can tilt. On 60 random magnets with small cells, in the DFT code but with older PAW data and coarser k-meshes, the spin–orbit part in its multicollinear form, which we trust less, differed from the projected form's by a median of 21%, and had the other sign for 6. In the projected form, second variation came within 10% of self-consistent runs for 56 of the 58 of those that had both."}, "notes": ["With so heavy an element, second variation can be a third off a self-consistent result.", "The anisotropy is for 0 K, and includes the dipolar energy. We haven't tested the orbital moments against measurements.", "The remaining notes are on the crystal's structure and ground state.", "In our tests on five chlorides and bromides, the gap in r²SCAN with a U was up to 1.5 eV too narrow.", "With spin–orbit coupling a gap in r²SCAN+U+rVV10 is usually too narrow, so it needn't be nearer the real one than the gap without.", "r²SCAN+U+rVV10 can choose the wrong magnetic order, or give one to a crystal that really has none."], "caution": "Some of these results are doubtful; see the notes after them.", "structure": {"cell": {"a": 6.663, "c": 11.822}, "sites": [["Ag", "2b", 0, 0, 0], ["Bi", "2c", "1/3", "2/3", 0.25], ["Mn", "2d", "2/3", "1/3", 0.25], ["Cl", "12i", 0.0208, 0.3558, 0.6259]], "relaxed_in": "r²SCAN+U+rVV10 (U = 1.7 eV on Mn)", "starting_structure": "a calculated one from the Alexandria database"}, "values": {"anisotropy_constant_MJ_per_m3": -0.0084, "anisotropy_energy_meV_per_magnetic_atom": -0.012, "easy_plane_at_right_angles_to": "c", "direction_is_clear_of_the_known_error": false, "orbital_moments_μB": {"spins along c": {"Mn": 0.005}, "spins along [1 −1 0]": {"Mn": 0.005}}}, "ground_state": {"method": "r²SCAN+U+rVV10", "program": "dft", "energy_above_hull_meV_per_atom": 11, "magnetic_order": "antiferromagnetic"}, "notes_on_the_results": {"notes": ["In the calculated order, spins are parallel out to 6.66 Å, and opposed in all of the Mn–Mn pairs at 7.05 Å and in all at 9.70 Å. The real crystal's pattern can be another.", "Spin–orbit coupling is added to the collinear state by second variation. In r²SCAN the spin moments within atomic spheres are Mn ±4.45, Cl ±0.03 μB. This calculation leaves out the U, so its moments and gap differ from the ground state's. Without spin–orbit coupling, and on a rough k-mesh, the gap is about 3.1 eV.", "The spins come out lying in the plane at right angles to c. Along c they cost 0.0119 meV per magnetic atom more, so K = −0.0084 MJ/m³. K is less than semilocal functionals usually miss by in an insulator, so which direction is easier isn't settled.", "In meV per magnetic atom, the energy along [1 −1 0] less that along c is made of +0.0236 from spin–orbit coupling in second variation and −0.0355 from the dipolar fields between the atoms (without a sample's shape). Half the change in each element's spin–orbit energy is Ag −0.0045, Bi +0.0174, Mn +0.0148, Cl −0.0016. That splits what two elements cause together equally between them, and would add up to the first part if second order were exact.", "Orbital moments are means over a site's atoms, projected on orthogonalised (Löwdin) atomic orbitals, in second variation, and positive where parallel to the atom's spin.", "The dipolar part is summed over the spin density of the run without spin–orbit coupling. It leaves out each atom's field on itself, taking an atom to be all the points that lie nearest to it.", "In its projected form, r²SCAN sees the spin density only along the direction that is being tested, so a tilt of the spins away from that direction has no exchange field.", "The finest k-mesh has 256 points, with a smearing of 0.05 eV. The directions are compared by their free energies at that smearing. The PAW data and the cutoff, of 528 eV, are the defaults of the DFT code."]}, "run_times": {"this_property": ["r²SCAN single point (18 atoms, 32 k-points, spin-polarised): 21 s on 4 vCPUs (Intel Xeon).", "NumPy and SciPy, dipolar sum over the spin density: 21 s on 4 vCPUs (Intel Xeon).", "r²SCAN single point with force-theorem magnetic anisotropy, continued from the converged state, 2 runs (18 atoms, 32 k-points, spin-polarised): 81 s and 2.8 min (256-point k-mesh for the non-self-consistent bands) on 4 vCPUs (Intel Xeon).", "Together these used 19 vCPU-minutes."]}}